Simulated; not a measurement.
{"material": "Pt(111) on SrF₂(110) (fluorite structure)", "family": "metal films on oxides and halides", "design": {"metal": "Pt(111)", "substrate": "SrF2(110)"}, "interface": "Pt(111) on SrF₂(110) (fluorite structure)", "metal_structure": "fcc", "model": "A clean film on a clean face, at 0 K. It is strained to a common cell with at least six of its atoms to a layer, and never to a smaller one or a multiple of that, even where the two lattices match, so it usually meets the face at many different sites. The work of adhesion is the work to part them, or twice the metal's surface energy if that is less. The contact angle follows from it by the Young–Dupré equation.", "method": "r²SCAN+rVV10 with PAW at 450 eV, in the DFT code. The learned potential PET-MAD searched for the face's reconstruction and the film's placing, and DFT relaxed the lowest that it found, with the ceramic's lower half held and the film's outer layers rigid. There is no dipole correction. Each material's crystal and surface energy, and an insulator's band edges, were calculated once beforehand, and aren't among this design's timed runs.", "check_against_measurements": {"summary": "The work of adhesion was compared with published wetting, mostly read at second hand (Harding 1970, Ogino 1973, Li 1992, Gladkikh 2015, and others). Nearly all is of liquid drops, whose works were divided by 0.78, the median ratio of the liquids' measured tensions to the calculated surface energies. On 46 pairs, changes were 0.73 J/m² off, against 0.84 for predicting none, but changes of substrate alone were no better than predicting none, and Fe, Co and Ni on silica came out about 1 J/m² too low. So the least change is supported only for a change of metal. A single contact angle, fitted to all pairs, does better, at 0.60. Pairs that reacted in the laboratory were left out, though some are allowed here, such as Ti on MgO. The angle was not scored, and the height and the barrier are unchecked. Three pairs that were found later, on Y₂O₃ and BaTiO₃, were missed by 0.4 to 0.6 J/m², and leave those figures nearly as they are. Only 16 of the listed crystals were compared, so the rest are unchecked, as are films of Sb, Bi and compounds.", "properties": {"work of adhesion": {"bar": "missed, with an error in a change of 0.73 J/m² where at most 0.45 was allowed, and 73% of signs right where 80% were needed", "least_change_taken_as_resolved": "0.8 J/m²"}}, "failed": {"a work of adhesion's change between two substrates": "an error in a change of 0.68 J/m², against a bar of 0.45 and 0.60 for predicting no change"}}, "work_of_adhesion_J_per_m2": 0.54, "work_to_part_J_per_m2": 0.54, "work_to_part_before_sides_relax_J_per_m2": 0.61, "work_to_part_by_PET_MAD_J_per_m2": 0.28, "given_back_as_sides_relax_J_per_m2": {"film": 0.02, "ceramic": 0.04}, "contact_angle_degrees": 138, "metal_surface_energy_J_per_m2": 2.1, "ceramic_surface_energy_mean_of_both_faces_J_per_m2": 0.75, "first_layer_above_highest_ceramic_atom_angstrom": 2.54, "first_layer_to_nearest_ceramic_atom": {"Pt–F": {"least_angstrom": 2.45, "mean_angstrom": 3.21, "film_atoms": 11, "film_atoms_near_the_least": 1, "near_means_within_angstrom": 0.35}, "Pt–Sr": {"least_angstrom": 3.11, "mean_angstrom": 3.62, "film_atoms": 11, "film_atoms_near_the_least": 4, "near_means_within_angstrom": 0.35}}, "in_the_top_angstrom_of_a_cell_of_the_bare_face": "2 F and 1 Sr", "area_angstrom2": 70.5, "film_principal_strains": [0.0117, -0.0512], "angle_as_laid_between_film_shortest_in_plane_bond_and_face_shortest_repeat_degrees": 11.4, "k_mesh": [4, 3, 1], "electron_barrier_with_HSE06_edges_eV": 5.07, "ceramic_HSE06_gap_on_its_mesh_eV": 9.11, "barrier_range_over_the_middle_atoms_eV": 0.47, "barrier_definition": "The bulk's HSE06 conduction edge, lined up on the electrostatic potential at the slab's middle atoms, less the slab's r²SCAN+rVV10 Fermi level. The range is the span of those atoms' line-ups. That span is between single sites of a thin, relaxed slab, and isn't the mean's error. In 173 test designs the innermost atoms alone moved the mean by at most about 0.25 eV.", "bulk_HSE06_and_r2SCAN_edges_seconds_on_16_CPUs": 8, "structure_relaxed_by_PET_MAD": {"cell_angstrom": [[4.075, 5.763, 0.0], [-8.151, 5.763, 0.0], [0.0, 0.0, 29.118]], "elements": ["F", "F", "F", "Sr", "Sr", "Sr", "F", "F", "F", "F", "F", "F", "Sr", "Sr", "Sr", "F", "F", "F", "F", "F", "F", "Sr", "Sr", "Sr", "F", "F", "F", "F", "F", "F", "Sr", "Sr", "Sr", "F", "F", "F", "F", "F", "F", "Sr", "Sr", "Sr", "F", "F", "F", "Pt", "Pt", "Pt", "Pt", "Pt", "Pt", "Pt", "Pt", "Pt", "Pt", "Pt", "Pt", "Pt", "Pt", "Pt", "Pt", "Pt", "Pt", "Pt", "Pt", "Pt", "Pt", "Pt", "Pt", "Pt", "Pt", "Pt", "Pt", "Pt", "Pt", "Pt", "Pt", "Pt", "Pt", "Pt", "Pt", "Pt", "Pt", "Pt", "Pt", "Pt", "Pt", "Pt", "Pt"], "positions_angstrom": [[-6.113, 4.409, 5.5], [2.038, 4.409, 5.5], [-2.037, 4.409, 5.5], [-4.076, 5.767, 5.627], [-0.001, 0.003, 5.627], [-0.001, 5.767, 5.627], [-2.037, 7.124, 5.502], [-6.112, 7.124, 5.502], [2.038, 7.124, 5.502], [-4.076, 7.207, 7.546], [-0.001, 1.444, 7.546], [-0.001, 7.207, 7.546], [-2.04, 8.648, 7.472], [2.035, 2.885, 7.472], [-2.04, 2.885, 7.472], [-4.076, 10.085, 7.543], [-0.001, 4.322, 7.543], [-4.076, 4.322, 7.543], [-6.113, 4.322, 9.581], [2.038, 4.322, 9.581], [-2.038, 4.322, 9.581], [-4.075, 5.763, 9.581], [0.0, 0.0, 9.581], [0.0, 5.763, 9.581], [-2.038, 7.204, 9.581], [-6.113, 7.204, 9.581], [-2.038, 1.441, 9.581], [-4.076, 7.207, 11.602], [-0.026, 1.445, 11.632], [0.034, 7.208, 11.631], [-2.037, 8.639, 11.69], [2.039, 2.888, 11.688], [-2.034, 2.89, 11.721], [-4.071, 10.085, 11.61], [-0.009, 4.323, 11.614], [-4.061, 4.312, 11.614], [-6.103, 4.359, 13.676], [2.034, 4.411, 13.66], [-2.016, 4.369, 13.729], [-4.077, 5.762, 13.556], [4.098, 5.758, 13.568], [-0.001, 5.764, 13.573], [-2.038, 7.133, 13.662], [-6.108, 7.153, 13.658], [2.049, 7.203, 13.882], [-1.696, 11.7, 16.602], [1.643, 14.85, 16.576], [0.9, 12.232, 16.621], [-3.542, 13.78, 16.567], [-4.28, 11.146, 16.668], [-0.953, 14.303, 16.58], [-5.4, 15.892, 16.555], [-6.147, 13.264, 16.503], [-2.788, 16.375, 16.591], [-7.989, 15.366, 16.583], [-4.674, 18.531, 16.6], [-0.445, 12.22, 18.996], [-1.185, 9.598, 18.993], [2.156, 12.746, 19.014], [-2.306, 14.317, 18.998], [-3.036, 11.698, 19.017], [0.296, 14.839, 18.98], [-4.158, 16.41, 18.958], [-4.898, 13.789, 18.95], [-1.568, 16.935, 19.018], [-6.742, 15.891, 18.991], [-7.473, 13.27, 18.959], [0.795, 12.764, 21.352], [0.054, 10.144, 21.352], [-0.687, 7.524, 21.352], [-1.057, 14.86, 21.352], [-1.798, 12.24, 21.352], [-2.539, 9.62, 21.352], [-2.91, 16.955, 21.352], [-3.65, 14.336, 21.352], [-4.391, 11.716, 21.352], [-5.503, 16.431, 21.352], [-6.244, 13.812, 21.352], [-1.428, 10.668, 23.618], [1.907, 13.812, 23.618], [1.166, 11.192, 23.618], [-3.28, 12.764, 23.618], [-4.021, 10.144, 23.618], [-0.687, 13.288, 23.618], [-5.132, 14.86, 23.618], [-5.873, 12.24, 23.618], [-2.539, 15.384, 23.618], [-7.726, 14.336, 23.618], [-4.391, 17.479, 23.618]]}, "structure_relaxed_by_DFT": {"cell_angstrom": [[4.075, 5.763, 0.0], [-8.151, 5.763, 0.0], [0.0, 0.0, 29.118]], "elements": ["F", "F", "F", "Sr", "Sr", "Sr", "F", "F", "F", "F", "F", "F", "Sr", "Sr", "Sr", "F", "F", "F", "F", "F", "F", "Sr", "Sr", "Sr", "F", "F", "F", "F", "F", "F", "Sr", "Sr", "Sr", "F", "F", "F", "F", "F", "F", "Sr", "Sr", "Sr", "F", "F", "F", "Pt", "Pt", "Pt", "Pt", "Pt", "Pt", "Pt", "Pt", "Pt", "Pt", "Pt", "Pt", "Pt", "Pt", "Pt", "Pt", "Pt", "Pt", "Pt", "Pt", "Pt", "Pt", "Pt", "Pt", "Pt", "Pt", "Pt", "Pt", "Pt", "Pt", "Pt", "Pt", "Pt", "Pt", "Pt", "Pt", "Pt", "Pt", "Pt", "Pt", "Pt", "Pt", "Pt", "Pt"], "positions_angstrom": [[-6.113, 4.409, 5.5], [2.038, 4.409, 5.5], [-2.037, 4.409, 5.5], [-4.076, 5.767, 5.627], [-0.001, 0.003, 5.627], [-0.001, 5.767, 5.627], [-2.037, 7.124, 5.502], [-6.112, 7.124, 5.502], [2.038, 7.124, 5.502], [-4.076, 7.207, 7.546], [-0.001, 1.444, 7.546], [-0.001, 7.207, 7.546], [-2.04, 8.648, 7.472], [2.035, 2.885, 7.472], [-2.04, 2.885, 7.472], [-4.076, 10.085, 7.543], [-0.001, 4.322, 7.543], [-4.076, 4.322, 7.543], [-6.113, 4.322, 9.581], [2.038, 4.322, 9.581], [-2.038, 4.322, 9.581], [-4.075, 5.763, 9.581], [0.0, 0.0, 9.581], [0.0, 5.763, 9.581], [-2.038, 7.204, 9.581], [-6.113, 7.204, 9.581], [-2.038, 1.441, 9.581], [-4.081, 7.206, 11.598], [-0.05, 1.445, 11.647], [0.062, 7.206, 11.646], [-2.034, 8.636, 11.657], [2.037, 2.887, 11.656], [-2.031, 2.901, 11.691], [-4.065, 10.082, 11.606], [-0.017, 4.326, 11.615], [-4.06, 4.311, 11.614], [-6.11, 4.357, 13.654], [2.032, 4.438, 13.591], [-2.012, 4.363, 13.71], [-4.078, 5.761, 13.539], [4.104, 5.747, 13.555], [-0.009, 5.766, 13.569], [-2.042, 7.125, 13.596], [-6.108, 7.146, 13.622], [2.047, 7.222, 14.016], [-1.678, 11.69, 16.584], [1.656, 14.842, 16.534], [0.917, 12.22, 16.599], [-3.519, 13.771, 16.552], [-4.261, 11.135, 16.635], [-0.936, 14.295, 16.55], [-5.387, 15.89, 16.531], [-6.125, 13.257, 16.45], [-2.772, 16.367, 16.574], [-7.976, 15.351, 16.567], [-4.661, 18.524, 16.584], [-0.446, 12.218, 18.954], [-1.186, 9.594, 18.942], [2.157, 12.742, 18.971], [-2.302, 14.316, 18.949], [-3.037, 11.702, 18.971], [0.298, 14.839, 18.933], [-4.156, 16.412, 18.922], [-4.903, 13.789, 18.894], [-1.566, 16.935, 18.966], [-6.741, 15.891, 18.942], [-7.467, 13.271, 18.912], [0.78, 12.764, 21.285], [0.039, 10.144, 21.285], [-0.702, 7.524, 21.285], [-1.072, 14.859, 21.285], [-1.813, 12.24, 21.285], [-2.554, 9.62, 21.285], [-2.925, 16.955, 21.285], [-3.666, 14.335, 21.285], [-4.407, 11.716, 21.285], [-5.518, 16.431, 21.285], [-6.259, 13.811, 21.285], [-1.443, 10.668, 23.551], [1.892, 13.811, 23.551], [1.15, 11.192, 23.551], [-3.295, 12.764, 23.551], [-4.036, 10.144, 23.551], [-0.702, 13.288, 23.551], [-5.148, 14.859, 23.551], [-5.889, 12.24, 23.551], [-2.554, 15.383, 23.551], [-7.741, 14.335, 23.551], [-4.407, 17.479, 23.551]]}, "notes_on_the_results": {"warnings": ["The ceramic's top, from which the height is taken, is at its highest F, and 0.37 Å above the bare face's. Of the atoms in its outer 1 Å, 1 of 6 F has risen by 0.37 Å. The rest have kept their heights within 0.1 Å."]}, "run_times": ["search of a film's placings with PET-MAD (89 atoms): 67 s on 16 vCPUs (AMD EPYC).", "r²SCAN+rVV10 relaxation of a slab, 5 runs (44 to 89 atoms): 46 to 355 s each on 16 vCPUs (AMD EPYC, Intel Xeon).", "r²SCAN+rVV10 levels of a slab (89 atoms): 78 s on 16 vCPUs (AMD EPYC)."]}